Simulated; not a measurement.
{"formula": "YAlGe2", "space_group": "I4/mmm", "property": "orbital make-up of the electronic states", "method": {"name": "r²SCAN, with Löwdin's projections of the states", "program": "our DFT code", "known_error": "In our tests on 61 crystals, our DFT code and VASP agreed within 0.05 eV on a centre and 1 point on a share nine times in ten, but another choice of orbitals often changes a share by 10 to 60% of itself, and typically moves a centre by 0.1 eV, or by 0.3 for an early metal's d and 0.7 for a metal's p."}, "notes": ["Our DFT code projects the states on free atoms' orbitals, made orthogonal by Löwdin's method, and our own script averages over energy, so counts and shares are approximate.", "A shell's centre is the mean energy of the middle 80% of its filled states, over all its element's atoms, and its marks are the means around their 10% and 90% points. Its count includes its share of the bonds, so a formally empty shell has one too.", "Energies are from the Fermi level, and states are counted down to −17 eV. A shell may have gaps between its marks, so its centre is a mean and needn't be a level. Weight in a distant band can pull a mark far out, and the centre too.", "Densities of states are of both spins, and are converged to about 5%, except beside narrow peaks and in dips. Those at the Fermi level are averaged over about 0.1 eV, so beside a steep edge they take in its tail.", "The rest of the states lies in shells that aren't named, such as most elements' outer s, or in no orbital, as between the atoms. Most metals' empty p shells aren't projected on, so their neighbours' counts and shares take in part of that weight.", "The d shell of Y is wide enough to take in part of the neighbours' states, so its weight in the filled states and at the Fermi level can be too high."], "values": {"filled_shells": {"Y 4d": {"electrons_per_atom": 2.2, "centre_eV": -2.79, "lower_mark_eV": -8.1, "upper_mark_eV": -0.6}, "Al 3p": {"electrons_per_atom": 2.0, "centre_eV": -5.59, "lower_mark_eV": -10.6, "upper_mark_eV": -1.9}, "Ge 4s": {"electrons_per_atom": 1.4, "centre_eV": -8.44, "lower_mark_eV": -11.0, "upper_mark_eV": -3.8}, "Ge 4p": {"electrons_per_atom": 2.8, "centre_eV": -3.02, "lower_mark_eV": -7.0, "upper_mark_eV": -0.9}}, "states_at_the_fermi_level_per_eV_per_atom": 0.24, "mean_states_per_eV_per_atom_in_ranges_from_the_fermi_level": {"−1.5 to 0 eV": 0.42, "−0.3 to 0 eV": 0.25, "0 to 0.3 eV": 0.21, "0 to 1.5 eV": 0.49}, "shares_at_the_fermi_level_percent": {"Y 4d": 36, "Ge 4p": 35, "Al 3p": 9, "Ge 4s": 8, "the rest": 13}, "states_at_the_fermi_level_per_eV_per_atom_of_its_element": {"Y 4d": 0.34, "Al 3p": 0.082, "Ge 4s": 0.036, "Ge 4p": 0.17}}, "structure": {"cell": {"a": 3.993, "c": 20.287}, "sites": [["Y", "4e", 0, 0, 0.1086], ["Al", "4d", 0, 0.5, 0.25], ["Ge", "4c", 0, 0.5, 0], ["Ge", "4e", 0, 0, 0.3322]], "relaxed_in": "r²SCAN", "starting_structure": "a calculated one from the Alexandria database"}, "ground_state": {"method": "r²SCAN", "program": "our DFT code", "energy_above_hull_meV_per_atom": 71, "magnetic_order": "none"}, "notes_on_the_results": {"notes": ["Within 1.5 eV of the Fermi level the density of states, per eV and atom and averaged over about 0.1 eV, is highest (0.77) at +1.10 eV. Within 1.5 eV of the Fermi level it is lowest (0.20) at +0.20 eV."]}, "run_times": {"this_property": ["Our DFT code, r²SCAN single point with density of states (8 atoms, 9×9×9 k-mesh, 17×17×17 k-mesh for the density of states): 19 s on 16 vCPUs (AMD EPYC)."]}}